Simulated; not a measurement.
{"subject": "A step of wet etching: the Si–O bond of Si(CH₃)(OH)₂–OSiH₃, attacked in water by HF, with 1 further water molecule", "context": "The cluster is a free molecule that stands for one site of a low-k organosilicate, with no lattice to hold it. The etchant is met in dilute HF. Clusters and etchants are crossed systematically, so this needn't be a workable etch, and one step's rate isn't a film's etch rate.", "cluster_smiles": "C[Si:1](O)(O)[O:2][SiH3]", "etchant_smiles": "[FH:3]", "numbered_atoms": "1 is the centre, 2 leaves it, and 3 or an atom like it attacks. Protons on N, O, S and halogens are free to move, so the names are of the starting forms.", "total_charge": 0, "method": {"search": "A learned potential (OrbMol-v2), with a correction for the solvent that we fitted to DFT, searched at random for the complexes, intermediates and saddles, with protons passing directly or by way of the other molecules. It kept only paths on which the named etchant breaks the named bond, though a water may bind the centre too, and which leave the cluster's other bonds whole. So an attack by another of the molecules, on another bond or on a capping group may be faster. Most of that search ran on a quicker network that we taught to copy the potential, which then refined the lowest. All structures are closed shells, so no path by way of radicals, or of the solid's own electrons and holes, was searched.", "structures_and_vibrations": "B3LYP-D4 in PySCF, in a C-PCM continuum of water with SMD's radii (but at least 2 Å for metals), then converged the lowest candidates, followed each saddle downhill to both its ends by relaxations in short steps, and gave the vibrations, by differences of its forces. Its basis is def2-SVP on H to F, and def2-TZVP on heavier atoms without the main groups' f functions, with diffuse functions on N, chalcogens and halogens. Every structure, vibration and energy here is from DFT or beyond. ", "energies": "Final energies are single points by PySCF, in the def2-TZVPD basis with density fitting, in SMD's continuum of water at 25 °C, with SMD18's radii for Br and I and at least 2 Å for each metal. Elements past Kr have def2's scalar-relativistic core potentials, and there is no other relativity, no spin–orbit coupling and no counterpoise correction. The second continuum is C-PCM, with 1.2 times the van der Waals radii (1.32 Å for H, and at least 2.4 Å for metals) and no surface tensions. The values in a vacuum are on the same structures. There most ions with two or more negative charges don't bind their last electrons, which only the basis holds in. CCSD(T) is a composite estimate of its basis limit in a vacuum, with ωB97M-V's solvation energy added: Hartree–Fock in quadruple zeta, MP2's correlation extrapolated from triple and quadruple zeta (both by PySCF), and Psi4's DLPNO-CCSD(T) less its local MP2 in triple zeta, with its normal cut-offs, but for a tight one on pairs and looser ones on triples. The bases are jun-cc-pV(n+d)Z for H, B to F and Al to Cl, cc-pwCVnZ for the d block, and aug-cc-pwCVnZ less its highest diffuse shell for the heavier p block, with core potentials from Cu on. The d block's outer cores and the heavier p block's d shells are correlated, and other cores are frozen. On 14 small reactions of ours, the local approximation was 0.014 eV (0.6% of their mean size) from canonical CCSD(T) on average, and at most 0.04 eV (3%), and bound every complex a little too weakly.", "charges_and_bond_orders": "Charges, Wiberg's bond orders (both in intrinsic atomic orbitals) and frontier levels are ωB97M-V's in SMD. Atoms are numbered by their lines in that point's own structure, and angles are in degrees.", "free_energies": "A free energy adds to each method's energy the zero-point and thermal terms of a rigid rotor and harmonic oscillator, with Grimme's free-rotor entropy for soft modes, at 1 mol/L. Each state is the lowest arrangement that was found for it, with no symmetry number or entropy of conformers, so values are for one bond. Changes of conformer and of hydrogen bonds, the moves of protons away from an intermediate's centre or within the reactants' and products' complexes, and a metal's uptake of water are all taken to be fast.", "barriers_and_rates": "The barrier is the largest rise in free energy along the path, from the separate reactants, their complex, or any intermediate that is reached before that rise's top. B3LYP-D4, with estimated thermal terms, judges which minima off the path are so reached. But where such a minimum seemed deep enough to raise the barrier, and its way in lay within about 30 kJ/mol of that top, ωB97M-V at 25 °C settles it for all methods. Every method's barrier is along the path that is lowest by ωB97M-V, which needn't be its own lowest. Rates are Eyring's, with no tunnelling or recrossing. The continuum is that of pure water at 25 °C at every temperature, which is a rough stand-in for a hot or concentrated bath, and its own entropy is counted in the energy. Bringing molecules together costs a gas's entropy here, so a barrier from the separate reactants probably grows too fast with temperature, by roughly 15 kJ/mol in 100 K, and these rates give no reliable activation energy."}, "known_errors": "These calculations missed their check against measurements, in every method. On 31 measured rates of molecules in water, ωB97M-V's barriers are 13 kJ/mol (17%) off on average, which is over a hundredfold in rate. It orders 49 of 53 clearly different pairs of molecules' rates rightly, but its differences are about as far off as the measured ones are large. Against 19 etch rates of Si, Ge and their compounds, each taken as one site's barrier, it's 27 kJ/mol (30%) off, and orders only 16 of 21 clear pairs rightly, so it doesn't predict selectivities. Its 22 activation energies are 30 kJ/mol (51%) too low on average. No molecule tested an oxidation, fluoride's attack on Si, or any bond of Si or Ge but Si–O, and nothing tested HfO₂, ZrO₂, a low-k film or any III–V compound but AlN. For Si–O bonds, ωB97M-V's barriers are 13 kJ/mol (19%) too high on average for four methylsiloxanes with H₃O⁺ and OH⁻, but 30 (30%) too low against six etch rates of silica. In our own tests, three new searches in place of the one, with an earlier and less thorough way of following them up, moved 102 barriers by 4 kJ/mol (6%) on average, 13 of them by over 10, and by at most 26. Converging and vibrating the structures again in a triple-zeta basis on every atom moved 21 smaller cases' barriers by 1.2 kJ/mol (1.4%) on average, and by at most 4. The forces leave out the grid's response. Adding it, on a finer grid, moved 34 structures' free energies by 0.3 kJ/mol on average (0.4% of a typical barrier), and by at most 3.", "separate_reactants": {"about": "The zero of every level is the cluster alone at 1 mol/L, and the etchant together with its waters at 1 mol/L, each in the continuum.", "cluster": {"centre": "Si2", "centre's_charge": 1.86, "centre's_neighbours": [{"atoms": "Si2–O5", "group": "O(Si), which leaves", "length_ang": 1.635, "bond_order": 0.72, "charge": -1.02, "hydrogen_bonds_accepted": 0}, {"atoms": "Si2–C1", "group": "CH₃", "length_ang": 1.839, "bond_order": 0.8, "charge": -0.94, "angle_from_the_leaving_atom": 112}, {"atoms": "Si2–O3", "group": "OH", "length_ang": 1.648, "bond_order": 0.75, "charge": -0.91, "hydrogen_bonds_accepted": 0, "angle_from_the_leaving_atom": 110}, {"atoms": "Si2–O4", "group": "OH", "length_ang": 1.653, "bond_order": 0.74, "charge": -0.92, "hydrogen_bonds_accepted": 0, "angle_from_the_leaving_atom": 104}], "highest_filled_eV": -10.98, "lowest_empty_eV": 0.73}, "etchant_with_its_waters": {"molecules": "HF + H₂O", "highest_filled_eV": -12.33}}, "mechanism": "associative: the centre takes a new group, and the bond breaks afterwards", "lowest_path_found": [{"point": "the reactants' complex", "molecules": "Si₂CH₈O₃ + HF + H₂O", "free_energy_at_25_C_kJ_per_mol": {"ωB97M-V": 20.2, "PBE0-D3(BJ)": 16.4, "r²SCAN-D4": 14.2, "LC-ωPBE-D3(BJ)": 21.2, "CCSD(T)": 23.7, "ωB97M-V in C-PCM": 22.0}, "energy_without_thermal_terms_by_ωB97M-V_kJ_per_mol": -28.2, "centre": "Si2", "centre's_charge": 1.84, "centre's_neighbours": [{"atoms": "Si2–O5", "group": "O(Si), which leaves", "length_ang": 1.631, "bond_order": 0.73, "charge": -1.01, "hydrogen_bonds_accepted": 0}, {"atoms": "Si2–C1", "group": "CH₃", "length_ang": 1.836, "bond_order": 0.82, "charge": -0.94, "angle_from_the_leaving_atom": 112}, {"atoms": "Si2–O3", "group": "OH", "length_ang": 1.669, "bond_order": 0.7, "charge": -0.88, "hydrogen_bonds_accepted": 1, "angle_from_the_leaving_atom": 103}, {"atoms": "Si2–O4", "group": "OH", "length_ang": 1.643, "bond_order": 0.77, "charge": -0.92, "hydrogen_bonds_accepted": 0, "angle_from_the_leaving_atom": 111}], "imaginary_modes_counted_as_real_per_cm": ["18i"]}, {"point": "saddle 1", "what": "Between the two ends of its descents, Si2–F7 forms, H17 moves from F7 to O8 and H18 moves from O8 to O4.", "unstable_mode_per_cm": "164i", "that_mode_mostly_changes": ["F7–H17", "O4–H18", "Si2–F7"], "free_energy_at_25_C_kJ_per_mol": {"ωB97M-V": 86.2, "PBE0-D3(BJ)": 88.9, "r²SCAN-D4": 77.7, "LC-ωPBE-D3(BJ)": 90.9, "CCSD(T)": 94.9, "ωB97M-V in C-PCM": 92.9}, "energy_without_thermal_terms_by_ωB97M-V_kJ_per_mol": 32.6, "centre": "Si2", "centre's_charge": 1.82, "centre's_neighbours": [{"atoms": "Si2–O5", "group": "O(Si), which leaves", "length_ang": 1.718, "bond_order": 0.59, "charge": -1.05, "hydrogen_bonds_accepted": 0}, {"atoms": "Si2–C1", "group": "CH₃", "length_ang": 1.865, "bond_order": 0.78, "charge": -0.93, "angle_from_the_leaving_atom": 100}, {"atoms": "Si2–O3", "group": "OH", "length_ang": 1.673, "bond_order": 0.72, "charge": -0.91, "hydrogen_bonds_accepted": 0, "angle_from_the_leaving_atom": 94}, {"atoms": "Si2–O4", "group": "OH", "length_ang": 1.712, "bond_order": 0.64, "charge": -0.84, "hydrogen_bonds_accepted": 1, "angle_from_the_leaving_atom": 92}, {"atoms": "Si2–F7", "group": "F", "length_ang": 1.964, "bond_order": 0.32, "charge": -0.64, "hydrogen_bonds_accepted": 1, "angle_from_the_leaving_atom": 173}], "other_changing_bonds": [{"atoms": "O4–H18", "length_ang": 1.468, "bond_order": 0.21}, {"atoms": "F7–H17", "length_ang": 1.458, "bond_order": 0.18}, {"atoms": "O8–H17", "length_ang": 1.036, "bond_order": 0.63}, {"atoms": "O8–H18", "length_ang": 1.053, "bond_order": 0.6}]}, {"point": "intermediate 1", "what": "an adduct", "molecules": "Si₂CH₉O₃F + H₂O", "free_energy_at_25_C_kJ_per_mol": {"ωB97M-V": 56.9, "PBE0-D3(BJ)": 62.3, "r²SCAN-D4": 53.8, "LC-ωPBE-D3(BJ)": 61.6, "CCSD(T)": 61.3, "ωB97M-V in C-PCM": 61.5}, "energy_without_thermal_terms_by_ωB97M-V_kJ_per_mol": 6.7, "centre": "Si2", "centre's_charge": 1.84, "centre's_neighbours": [{"atoms": "Si2–O5", "group": "O(Si), which leaves", "length_ang": 1.724, "bond_order": 0.57, "charge": -1.05, "hydrogen_bonds_accepted": 0}, {"atoms": "Si2–C1", "group": "CH₃", "length_ang": 1.865, "bond_order": 0.77, "charge": -0.93, "angle_from_the_leaving_atom": 97}, {"atoms": "Si2–O3", "group": "OH₂", "length_ang": 1.81, "bond_order": 0.48, "charge": -0.68, "hydrogen_bonds_accepted": 0, "angle_from_the_leaving_atom": 85}, {"atoms": "Si2–O4", "group": "OH", "length_ang": 1.679, "bond_order": 0.72, "charge": -0.9, "hydrogen_bonds_accepted": 0, "angle_from_the_leaving_atom": 92}, {"atoms": "Si2–F7", "group": "F", "length_ang": 1.746, "bond_order": 0.47, "charge": -0.67, "hydrogen_bonds_accepted": 0, "angle_from_the_leaving_atom": 166}], "imaginary_modes_counted_as_real_per_cm": ["3i"]}, {"point": "saddle 2", "what": "Between the two ends of its descents, Si2–O5 breaks, H13 moves from O8 to O5 and H18 moves from O3 to O8.", "unstable_mode_per_cm": "308i", "that_mode_mostly_changes": ["O3–H18", "O8–H18", "O5–H13"], "free_energy_at_25_C_kJ_per_mol": {"ωB97M-V": 79.2, "PBE0-D3(BJ)": 79.6, "r²SCAN-D4": 68.9, "LC-ωPBE-D3(BJ)": 81.4, "CCSD(T)": 86.9, "ωB97M-V in C-PCM": 83.7}, "energy_without_thermal_terms_by_ωB97M-V_kJ_per_mol": 24.4, "centre": "Si2", "centre's_charge": 1.83, "centre's_neighbours": [{"atoms": "Si2–O5", "group": "O(Si), which leaves", "length_ang": 1.807, "bond_order": 0.49, "charge": -1.02, "hydrogen_bonds_accepted": 1}, {"atoms": "Si2–C1", "group": "CH₃", "length_ang": 1.87, "bond_order": 0.76, "charge": -0.93, "angle_from_the_leaving_atom": 94}, {"atoms": "Si2–O3", "group": "OH", "length_ang": 1.735, "bond_order": 0.6, "charge": -0.8, "hydrogen_bonds_accepted": 1, "angle_from_the_leaving_atom": 86}, {"atoms": "Si2–O4", "group": "OH", "length_ang": 1.682, "bond_order": 0.71, "charge": -0.9, "hydrogen_bonds_accepted": 0, "angle_from_the_leaving_atom": 89}, {"atoms": "Si2–F7", "group": "F", "length_ang": 1.751, "bond_order": 0.47, "charge": -0.67, "hydrogen_bonds_accepted": 0, "angle_from_the_leaving_atom": 171}], "other_changing_bonds": [{"atoms": "O3–H18", "length_ang": 1.323, "bond_order": 0.31}, {"atoms": "O5–H13", "length_ang": 1.612, "bond_order": 0.14}, {"atoms": "O8–H18", "length_ang": 1.117, "bond_order": 0.51}]}, {"point": "the products' complex", "molecules": "SiCH₅O₂F + SiH₄O + H₂O", "free_energy_at_25_C_kJ_per_mol": {"ωB97M-V": 4.8, "PBE0-D3(BJ)": 4.1, "r²SCAN-D4": 0.7, "LC-ωPBE-D3(BJ)": 10.4, "CCSD(T)": 5.0, "ωB97M-V in C-PCM": 7.0}, "energy_without_thermal_terms_by_ωB97M-V_kJ_per_mol": -42.7, "centre": "Si2", "centre's_charge": 1.89, "centre's_neighbours": [{"atoms": "Si2–O5", "group": "OH(Si), which leaves", "length_ang": 3.673, "bond_order": 0, "charge": -0.89, "hydrogen_bonds_accepted": 1}, {"atoms": "Si2–C1", "group": "CH₃", "length_ang": 1.834, "bond_order": 0.82, "charge": -0.94}, {"atoms": "Si2–O3", "group": "OH", "length_ang": 1.633, "bond_order": 0.79, "charge": -0.93, "hydrogen_bonds_accepted": 0}, {"atoms": "Si2–O4", "group": "OH", "length_ang": 1.631, "bond_order": 0.79, "charge": -0.93, "hydrogen_bonds_accepted": 0}, {"atoms": "Si2–F7", "group": "F", "length_ang": 1.635, "bond_order": 0.59, "charge": -0.6, "hydrogen_bonds_accepted": 0}], "imaginary_modes_counted_as_real_per_cm": ["36i"]}], "barrier": {"at_25_C_kJ_per_mol": {"ωB97M-V": 86.2, "PBE0-D3(BJ)": 88.9, "r²SCAN-D4": 77.7, "LC-ωPBE-D3(BJ)": 90.9, "CCSD(T)": 94.9, "ωB97M-V in C-PCM": 92.9}, "range_over_the_methods_kJ_per_mol": 17.2, "that_range_as_percent_of_ωB97M-V's_barrier": 20, "by_ωB97M-V_it_runs": "from the separate reactants to saddle 1", "its_parts_by_ωB97M-V_kJ_per_mol": {"energy_in_a_vacuum": 28.4, "the_continuum": 4.2, "zero_point_energy": 8.5, "thermal_enthalpy": -2.8, "minus_T_times_entropy": 47.8}, "the_same_rise_by_the_structures'_B3LYP-D4_kJ_per_mol": 97.6}, "rates": [{"celsius": 25, "barrier_by_ωB97M-V_kJ_per_mol": 86.2, "log10_of_the_rate_per_second_with_1_mol_per_L_of_etchant": {"ωB97M-V": -2.3, "PBE0-D3(BJ)": -2.8, "r²SCAN-D4": -0.8, "LC-ωPBE-D3(BJ)": -3.1, "CCSD(T)": -3.8, "ωB97M-V in C-PCM": -3.5}, "log10_of_the_dilute_rate_constant_from_the_separate_reactants_by_ωB97M-V_L_per_mol_s": -2.3}, {"celsius": 80, "barrier_by_ωB97M-V_kJ_per_mol": 95.3, "log10_of_the_rate_per_second_with_1_mol_per_L_of_etchant": {"ωB97M-V": -1.2, "PBE0-D3(BJ)": -1.6, "r²SCAN-D4": 0.0, "LC-ωPBE-D3(BJ)": -1.9, "CCSD(T)": -2.5, "ωB97M-V in C-PCM": -2.2}}], "net_reaction": {"about": "That bond's reaction with the neutral reagent, between separate molecules in the continuum with no explicit water, each at 1 mol/L but for water, which is pure. Against eight measured equilibria, ωB97M-V's net reactions are 28 kJ/mol (109%) too favourable for the four in which HF replaces a borate's OH, and 6 (47%) off on average for the rest. Against the NBS tables (Wagman et al., J. Phys. Chem. Ref. Data 11, Suppl. 2, 1982), ωB97M-V in SMD hydrates a lone HF 14 kJ/mol (43%) too weakly, and a water 4 kJ/mol (16%) too strongly, which by itself makes the side with HF too high.", "smiles": "C[Si](O)(O)O[SiH3] + F >> C[Si](O)(O)F + O[SiH3]", "free_energy_at_25_C_kJ_per_mol": {"ωB97M-V": -34.7, "PBE0-D3(BJ)": -32.7, "r²SCAN-D4": -36.9, "LC-ωPBE-D3(BJ)": -32.0, "CCSD(T)": -32.4, "ωB97M-V in C-PCM": -31.3}, "energy_without_thermal_terms_by_ωB97M-V_kJ_per_mol": -27.6}, "other_saddles_or_held_points": {"about": "These are the structures' own B3LYP-D4 energies, with no thermal terms, above the reactants' complex. None is on the paths above.", "list": [{"between": ["the products' complex", "an adduct"], "is_a_saddle": true, "energy_kJ_per_mol": 41.2, "changing_bonds_ang": ["Si–O 2.24"]}, {"between": ["the reactants' complex", "a side reaction's product"], "is_a_saddle": true, "energy_kJ_per_mol": 85.9, "changing_bonds_ang": ["Si–F 1.86", "O–Si 2.80", "O–H 1.40", "F–H 1.63", "O–H 1.08"]}]}, "starts_in_the_search": 10126, "series": ["Si–OSiH₃, with OH or CH₃ on the centre, in which what changes is the number of CH₃ groups on the centre", "Si(OH)₂R–OSiH₃, in which what changes is the group R on the centre", "Si(CH₃)(OH)₂–OSiH₃ with each etchant"], "structures_ang": {"the separate cluster": ["C -0.397 -0.706 -1.971", "Si 0.187 -0.639 -0.228", "O 1.637 -1.423 -0.179", "O -0.876 -1.294 0.856", "O 0.368 0.902 0.288", "Si 0.000 2.008 1.450", "H -0.552 -1.749 -2.290", "H -1.351 -0.166 -2.078", "H 0.341 -0.245 -2.646", "H 2.095 -1.509 0.671", "H -1.137 -2.221 0.750", "H 0.542 1.575 2.761", "H 0.614 3.298 1.059", "H -1.471 2.168 1.558"], "the reactants' complex": ["C 1.377 1.261 -2.225", "Si 0.355 0.446 -0.936", "O 0.598 -1.203 -0.860", "O -1.229 0.759 -1.246", "O 0.757 0.948 0.562", "Si 0.561 0.944 2.194", "F -2.836 -0.674 0.535", "O -1.152 -2.385 0.907", "H 1.188 2.347 -2.239", "H 1.140 0.858 -3.222", "H 2.449 1.098 -2.030", "H 0.535 -1.711 -1.684", "H -0.416 -2.082 0.320", "H 0.825 -0.413 2.732", "H -0.824 1.347 2.540", "H 1.523 1.908 2.775", "H -1.900 0.332 -0.675", "H -2.162 -1.405 0.742", "H -0.790 -2.374 1.809"], "saddle 1": ["C -1.505 -1.181 0.553", "Si -0.074 -0.043 0.186", "O 0.390 1.121 1.294", "O 1.030 -0.505 -1.039", "O -0.846 1.080 -0.859", "Si -1.574 2.532 -0.743", "F 1.017 -1.261 1.275", "O 2.702 -2.103 -0.234", "H -2.461 -0.754 0.218", "H -1.571 -1.397 1.631", "H -1.361 -2.145 0.038", "H 0.899 0.764 2.037", "H 0.910 -0.030 -1.875", "H -2.520 2.588 0.404", "H -0.592 3.637 -0.581", "H -2.341 2.778 -1.992", "H 2.145 -1.908 0.617", "H 2.152 -1.428 -0.825", "H 3.600 -1.745 -0.104"], "intermediate 1": ["C 2.429 -0.232 0.168", "Si 0.862 0.632 -0.358", "O -0.276 1.160 0.947", "O 0.549 1.039 -1.957", "O -0.125 -0.777 -0.450", "Si -1.305 -1.356 -1.412", "F 1.526 2.222 -0.074", "O -2.177 -0.227 1.925", "H 2.521 -1.220 -0.308", "H 3.328 0.361 -0.056", "H 2.404 -0.395 1.259", "H -0.140 1.996 1.421", "H -1.900 -1.134 2.135", "H -2.380 -0.356 -1.654", "H -0.781 -1.794 -2.733", "H -1.914 -2.537 -0.746", "H 0.912 1.896 -2.222", "H -1.028 0.586 1.351", "H -2.504 0.137 2.764"], "saddle 2": ["C 2.001 -0.397 0.096", "Si 0.605 0.781 -0.303", "O -0.170 1.597 1.018", "O 0.091 1.025 -1.885", "O -0.672 -0.485 -0.123", "Si -1.255 -1.529 -1.250", "F 1.645 2.184 -0.419", "O -1.721 0.128 2.094", "H 1.945 -1.291 -0.545", "H 2.997 0.055 -0.017", "H 1.896 -0.746 1.137", "H 0.262 2.403 1.338", "H -1.466 -0.429 1.279", "H -2.272 -0.901 -2.132", "H -0.170 -2.087 -2.096", "H -1.910 -2.647 -0.521", "H 0.588 1.715 -2.348", "H -1.023 0.947 1.793", "H -1.372 -0.322 2.884"], "the products' complex": ["C -2.727 0.370 2.355", "Si -1.127 0.132 1.490", "O -0.899 -1.440 1.112", "O -1.002 1.125 0.201", "O 0.921 0.422 -1.546", "Si 1.952 1.261 -2.536", "F 0.077 0.545 2.516", "O 1.267 -2.029 -0.486", "H -2.771 -0.248 3.267", "H -2.857 1.424 2.644", "H -3.566 0.084 1.701", "H -0.129 -1.709 0.557", "H -0.298 0.944 -0.474", "H 1.345 2.599 -2.714", "H 3.297 1.389 -1.920", "H 2.090 0.586 -3.851", "H 1.137 -0.498 -1.245", "H 1.192 -2.797 -1.076", "H 2.096 -2.162 0.003"]}, "run_times": ["search by a learned potential (OrbMol-v2) plus a model of solvation, 2 runs (14 to 19 atoms): 100 to 914 s each on 16 vCPUs (Intel Xeon).", "convergence of saddles, with the descents to their ends, by B3LYP-D4 in C-PCM water, in PySCF, 6 runs (19 atoms): 259 to 480 s each on 8 vCPUs (AMD EPYC, Intel Xeon).", "relaxation of the lowest candidates by B3LYP-D4 in C-PCM water, in PySCF, 4 runs (19 atoms): 50 to 841 s each on 8 vCPUs (AMD EPYC, Intel Xeon).", "vibrations by B3LYP-D4 in C-PCM water, in PySCF, 5 runs (19 atoms): 228 to 248 s each on 16 vCPUs (AMD EPYC, Intel Xeon).", "def2-TZVPD single points in PySCF, in four functionals in SMD water, and in ωB97M-V also in C-PCM and a vacuum, 12 runs (2 to 19 atoms): 11 to 457 s each on 4 vCPUs (AMD EPYC, Intel Xeon).", "relaxation of the lowest candidates by B3LYP-D4 in C-PCM water, in PySCF, 5 runs (2 to 14 atoms): 12 to 193 s each on 4 vCPUs (AMD EPYC).", "vibrations by B3LYP-D4 in C-PCM water, in PySCF, 5 runs (2 to 14 atoms): 7 to 393 s each on 4 vCPUs (AMD EPYC, Intel Xeon).", "search by a learned potential (OrbMol-v2) plus a model of solvation, 4 runs (2 to 10 atoms): 11 to 243 s each on 4 vCPUs (AMD EPYC)."]}